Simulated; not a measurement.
{"formula": "Pd7Au3Zn2", "space_group": "Fmmm", "property": "Bader charges", "method": {"name": "r²SCAN, with Bader's analysis of the density", "program": "our DFT code", "known_error": "In our tests on over 100 crystals, our DFT code's and VASP's mean charges of an element differed by 0.01 e in the median, and by about 0.3 e at most, in perchlorates, where our DFT code's match a calculation with all the electrons."}, "notes": ["Sites are numbered by element in the order of the structure's list, and are given only where an element's atoms differ by 0.05 e or more.", "A Bader charge is not an oxidation state: in a salt it's usually smaller, and in an alloy it also counts how the atoms share the space.", "Our own script averages the atoms' charges, and gives any maximum of the density on a bond between two like atoms of a non-metal or metalloid to those atoms.", "Electrons between the atoms, as in an electride, count as an atom's unless the density has a maximum there.", "The values leave out spin–orbit coupling."], "values": {"mean_charges_e": {"Pd": -0.07, "Au": -0.26, "Zn": 0.64}, "charges_of_unlike_sites_e": {"Pd1": 0.02, "Pd2": -0.14, "Pd3": -0.06}, "mean_basin_volumes_Å3": {"Pd": 15.5, "Au": 17.6, "Zn": 11.3}}, "structure": {"cell": {"a": 5.673, "b": 7.594, "c": 17.059}, "sites": [["Pd", "4a", 0, 0, 0], ["Pd", "8f", 0.25, 0.25, 0.25], ["Pd", "16j", 0.25, 0.25, 0.0856], ["Au", "4b", 0, 0, 0.5], ["Au", "8i", 0, 0, 0.1673], ["Zn", "8i", 0, 0, 0.3333]], "relaxed_in": "r²SCAN", "starting_structure": "a calculated one from the Alexandria database"}, "ground_state": {"method": "r²SCAN", "program": "our DFT code", "energy_above_hull_meV_per_atom": 37, "magnetic_order": "none"}, "run_times": {"this_property": ["Our DFT code, r²SCAN single point with Bader charges (12 atoms, 495 k-points): 33 s on 16 vCPUs (Intel Xeon)."]}}